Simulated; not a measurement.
{"material": "amorphous Hf₀.₉Y₀.₁O₁.₆₇N₀.₁₉ on 4H-SiC", "family": "amorphous insulators on GaN and silicon carbide", "design": {"channel": "4H-SiC", "host": "Hf", "guest": "Y", "share": 0.1, "nitrogen": 0.1}, "what": "one periodic stack of amorphous Hf₀.₉Y₀.₁O₁.₆₇N₀.₁₉ and 4H-SiC(0001), with two interfaces", "formula": "Hf29Y3C120H24N7O64Si120", "method": "Quenched from the melt with the learned potential PET-MAD, and partly relaxed in r²SCAN with the channel's inner planes held. The barriers use this stack's line-up, HSE06 edges for the channel, and dielectric-dependent PBE0 edges for the vibrating glass. The channel is two mirrored halves, whose backs are capped with hydrogen and face each other across a gap.", "check_against_measurements": {"summary": "Barriers for holes were compared with 18 photoemission values from three groups, mostly of simple oxides on GaN. A change of insulator within one group's values was 0.63 eV off, against 1.03 eV for predicting no change, but among the metal oxides alone it was hardly better than predicting no change. Barriers for electrons failed the same check (1.6 eV off, no better than no change), and oxynitrides, the interface's own dipole and the other properties are unchecked.", "properties": {"barrier for holes": {"bar": "missed, with an error in a change of 0.63 eV, where 0.5 was allowed and predicting no change gives 1.03", "least_change_taken_as_resolved": "0.65 eV"}}, "failed": {"barrier for electrons": "an error in a change of 1.63 eV, against a bar of 0.50 and 1.60 for predicting no change"}}, "known_limit": "Against 12 measured cases on GaN and SiC, ten of this method's conduction edges were within about 0.8 eV, as often high as low. MgO's was about 3 eV too low, and that of an oxide of Al and Ti 1.5 eV too high. So a change in the barrier for electrons between insulators was no better than predicting none.", "caveats": ["By our own rule, a cell is partly crystallised if its cations' strongest Bragg peak is over half a perfect crystal's. Glassy ones have 0.15 to 0.4 of it, and some lie between.", "The hybrid's gaps of these glasses can miss those of real films by about 2 eV either way. Silica's is 9.9 eV against a measured 8.9 (Afanas'ev and Stesmans, 2000), and MgO's barriers on GaN are 2.3 eV for holes and 0.1 for electrons, against a measured 1.2 and 2.8 (Supardan and colleagues, 2019)."], "against_photoemission": "This very pair wasn't compared. In the check's HfO₂ on 4H-SiC, the insulator's conduction edge over the channel's valence edge is 0.23 eV above one group's measured value, and the barrier for holes is 0.57 eV above one group's measured value. Nitrogen moves the valence edge, and this design may miss by another amount.", "quench_ps": 13.8, "partly_crystallised": false, "strongest_bragg_peak_of_the_cations": 0.361, "barriers_ev": {"electrons": 0.321, "holes": 1.787}, "r2scan_gap_at_one_k_point_ev": 2.524, "largest_force_left_ev_angstrom": 0.485, "structure_from_learned_potential": {"lattice_angstrom": [[9.228, 5.328, 0.0], [-9.228, 5.328, 0.0], [0.0, 0.0, 43.928]], "sites_fractional": [["Si", 0.0037, 0.5033, 0.6233], ["Si", 0.1705, 0.8374, 0.6247], ["Si", 0.0037, 0.0033, 0.6238], ["Si", 0.1707, 0.3384, 0.6235], ["Si", 0.3366, 0.6718, 0.624], ["Si", 0.3357, 0.1714, 0.6253], ["Si", 0.5052, 0.5048, 0.6238], ["Si", 0.6709, 0.8371, 0.6228], ["Si", 0.5046, 0.0038, 0.6238], ["Si", 0.6718, 0.3378, 0.624], ["Si", 0.8371, 0.6706, 0.6227], ["Si", 0.8394, 0.1717, 0.6243], ["C", 0.1695, 0.6711, 0.6099], ["C", 0.337, 0.0043, 0.6105], ["C", 0.1702, 0.1704, 0.6098], ["C", 0.3385, 0.5053, 0.6099], ["C", 0.5033, 0.8376, 0.6095], ["C", 0.5035, 0.3365, 0.6103], ["C", 0.6695, 0.6695, 0.6092], ["C", 0.8377, 0.004, 0.6094], ["C", 0.6701, 0.1704, 0.61], ["C", 0.8359, 0.5025, 0.6093], ["C", 0.0045, 0.8366, 0.6097], ["C", 0.0042, 0.337, 0.6092], ["Si", 0.167, 0.6675, 0.5667], ["Si", 0.3338, 0.0007, 0.567], ["Si", 0.1672, 0.1672, 0.5668], ["Si", 0.3343, 0.501, 0.5667], ["Si", 0.5003, 0.8342, 0.5665], ["Si", 0.5004, 0.3336, 0.5669], ["Si", 0.6667, 0.6668, 0.5663], ["Si", 0.8344, 0.0009, 0.5666], ["Si", 0.667, 0.1672, 0.5667], ["Si", 0.8335, 0.5, 0.5664], ["Si", 0.001, 0.8339, 0.5666], ["Si", 0.0006, 0.3337, 0.5665], ["C", 0.1667, 0.5, 0.5523], ["C", 0.3333, 0.8333, 0.5523], ["C", 0.1667, 1.0, 0.5523], ["C", 0.3333, 0.3333, 0.5523], ["C", 0.5, 0.6667, 0.5523], ["C", 0.5, 0.1667, 0.5523], ["C", 0.6667, 0.5, 0.5523], ["C", 0.8333, 0.8333, 0.5523], ["C", 0.6667, 1.0, 0.5523], ["C", 0.8333, 0.3333, 0.5523], ["C", 0.0, 0.6667, 0.5523], ["C", 0.0, 0.1667, 0.5523], ["Si", 0.1667, 0.5, 0.5092], ["Si", 0.3333, 0.8333, 0.5092], ["Si", 0.1667, 1.0, 0.5092], ["Si", 0.3333, 0.3333, 0.5092], ["Si", 0.5, 0.6667, 0.5092], ["Si", 0.5, 0.1667, 0.5092], ["Si", 0.6667, 0.5, 0.5092], ["Si", 0.8333, 0.8333, 0.5092], ["Si", 0.6667, 1.0, 0.5092], ["Si", 0.8333, 0.3333, 0.5092], ["Si", 0.0, 0.6667, 0.5092], ["Si", 0.0, 0.1667, 0.5092], ["C", 0.1667, 0.6667, 0.4948], ["C", 0.3333, 0.0, 0.4948], ["C", 0.1667, 0.1667, 0.4948], ["C", 0.3333, 0.5, 0.4948], ["C", 0.5, 0.8333, 0.4948], ["C", 0.5, 0.3333, 0.4948], ["C", 0.6667, 0.6667, 0.4948], ["C", 0.8333, 0.0, 0.4948], ["C", 0.6667, 0.1667, 0.4948], ["C", 0.8333, 0.5, 0.4948], ["C", 0.0, 0.8333, 0.4948], ["C", 0.0, 0.3333, 0.4948], ["Si", 0.1667, 0.6667, 0.4519], ["Si", 0.3333, 0.0, 0.4519], ["Si", 0.1667, 0.1667, 0.4519], ["Si", 0.3333, 0.5, 0.4519], ["Si", 0.5, 0.8333, 0.4519], ["Si", 0.5, 0.3333, 0.4519], ["Si", 0.6667, 0.6667, 0.4519], ["Si", 0.8333, 0.0, 0.4519], ["Si", 0.6667, 0.1667, 0.4519], ["Si", 0.8333, 0.5, 0.4519], ["Si", 0.0, 0.8333, 0.4519], ["Si", 0.0, 0.3333, 0.4519], ["C", 1.0, 0.5, 0.4377], ["C", 0.1667, 0.8333, 0.4377], ["C", 0.0, 0.0, 0.4377], ["C", 0.1667, 0.3333, 0.4377], ["C", 0.3333, 0.6667, 0.4377], ["C", 0.3333, 0.1667, 0.4377], ["C", 0.5, 0.5, 0.4377], ["C", 0.6667, 0.8333, 0.4377], ["C", 0.5, 1.0, 0.4377], ["C", 0.6667, 0.3333, 0.4377], ["C", 0.8333, 0.6667, 0.4377], ["C", 0.8333, 0.1667, 0.4377], ["Si", 1.0, 0.5, 0.3946], ["Si", 0.1667, 0.8333, 0.3946], ["Si", 0.0, 0.0, 0.3946], ["Si", 0.1667, 0.3333, 0.3946], ["Si", 0.3333, 0.6667, 0.3946], ["Si", 0.3333, 0.1667, 0.3946], ["Si", 0.5, 0.5, 0.3946], ["Si", 0.6667, 0.8333, 0.3946], ["Si", 0.5, 1.0, 0.3946], ["Si", 0.6667, 0.3333, 0.3946], ["Si", 0.8333, 0.6667, 0.3946], ["Si", 0.8333, 0.1667, 0.3946], ["C", 0.1667, 0.6667, 0.3802], ["C", 0.3333, 0.0, 0.3802], ["C", 0.1667, 0.1667, 0.3802], ["C", 0.3333, 0.5, 0.3802], ["C", 0.5, 0.8333, 0.3802], ["C", 0.5, 0.3333, 0.3802], ["C", 0.6667, 0.6667, 0.3802], ["C", 0.8333, 0.0, 0.3802], ["C", 0.6667, 0.1667, 0.3802], ["C", 0.8333, 0.5, 0.3802], ["C", 0.0, 0.8333, 0.3802], ["C", 0.0, 0.3333, 0.3802], ["H", 0.1667, 0.6667, 0.3559], ["H", 0.3333, 0.0, 0.3559], ["H", 0.1667, 0.1667, 0.3559], ["H", 0.3333, 0.5, 0.3559], ["H", 0.5, 0.8333, 0.3559], ["H", 0.5, 0.3333, 0.3559], ["H", 0.6667, 0.6667, 0.3559], ["H", 0.8333, 0.0, 0.3559], ["H", 0.6667, 0.1667, 0.3559], ["H", 0.8333, 0.5, 0.3559], ["H", 0.0, 0.8333, 0.3559], ["H", 0.0, 0.3333, 0.3559], ["Si", 0.9953, 0.4952, 0.0001], ["Si", 0.1584, 0.8311, 0.9995], ["Si", 0.9934, 0.9985, 0.9994], ["Si", 0.1628, 0.3277, 0.0002], ["Si", 0.3259, 0.6631, 0.9993], ["Si", 0.3269, 0.1644, 0.9998], ["Si", 0.4955, 0.5004, 0.9993], ["Si", 0.6626, 0.8314, 0.0004], ["Si", 0.4941, 0.9978, 0.0003], ["Si", 0.6591, 0.3339, 0.9992], ["Si", 0.8284, 0.6663, 0.9992], ["Si", 0.8271, 0.1636, 1.0], ["C", 0.1607, 0.6645, 0.0137], ["C", 0.3282, 0.9973, 0.0138], ["C", 0.1621, 0.1626, 0.0146], ["C", 0.329, 0.4991, 0.0138], ["C", 0.4939, 0.8308, 0.0136], ["C", 0.4939, 0.3324, 0.014], ["C", 0.6628, 0.6655, 0.0143], ["C", 0.828, 0.9991, 0.0144], ["C", 0.6608, 0.1659, 0.0137], ["C", 0.8293, 0.4984, 0.0135], ["C", 0.9945, 0.8317, 0.0139], ["C", 0.9951, 0.3293, 0.0142], ["Si", 0.1656, 0.6663, 0.0571], ["Si", 0.3325, 0.9996, 0.0572], ["Si", 0.166, 0.1659, 0.0573], ["Si", 0.3329, 0.5001, 0.057], ["Si", 0.4988, 0.8328, 0.0571], ["Si", 0.4989, 0.3332, 0.0571], ["Si", 0.6662, 0.6665, 0.0572], ["Si", 0.8327, 0.0001, 0.0573], ["Si", 0.6657, 0.1666, 0.0571], ["Si", 0.8327, 0.4999, 0.0569], ["Si", 0.999, 0.833, 0.057], ["Si", 0.999, 0.3324, 0.0573], ["C", 0.1667, 0.5, 0.0715], ["C", 0.3333, 0.8333, 0.0715], ["C", 0.1667, 1.0, 0.0715], ["C", 0.3333, 0.3333, 0.0715], ["C", 0.5, 0.6667, 0.0715], ["C", 0.5, 0.1667, 0.0715], ["C", 0.6667, 0.5, 0.0715], ["C", 0.8333, 0.8333, 0.0715], ["C", 0.6667, 1.0, 0.0715], ["C", 0.8333, 0.3333, 0.0715], ["C", 0.0, 0.6667, 0.0715], ["C", 0.0, 0.1667, 0.0715], ["Si", 0.1667, 0.5, 0.1146], ["Si", 0.3333, 0.8333, 0.1146], ["Si", 0.1667, 1.0, 0.1146], ["Si", 0.3333, 0.3333, 0.1146], ["Si", 0.5, 0.6667, 0.1146], ["Si", 0.5, 0.1667, 0.1146], ["Si", 0.6667, 0.5, 0.1146], ["Si", 0.8333, 0.8333, 0.1146], ["Si", 0.6667, 1.0, 0.1146], ["Si", 0.8333, 0.3333, 0.1146], ["Si", 0.0, 0.6667, 0.1146], ["Si", 0.0, 0.1667, 0.1146], ["C", 0.1667, 0.6667, 0.129], ["C", 0.3333, 0.0, 0.129], ["C", 0.1667, 0.1667, 0.129], ["C", 0.3333, 0.5, 0.129], ["C", 0.5, 0.8333, 0.129], ["C", 0.5, 0.3333, 0.129], ["C", 0.6667, 0.6667, 0.129], ["C", 0.8333, 0.0, 0.129], ["C", 0.6667, 0.1667, 0.129], ["C", 0.8333, 0.5, 0.129], ["C", 0.0, 0.8333, 0.129], ["C", 0.0, 0.3333, 0.129], ["Si", 0.1667, 0.6667, 0.172], ["Si", 0.3333, 0.0, 0.172], ["Si", 0.1667, 0.1667, 0.172], ["Si", 0.3333, 0.5, 0.172], ["Si", 0.5, 0.8333, 0.172], ["Si", 0.5, 0.3333, 0.172], ["Si", 0.6667, 0.6667, 0.172], ["Si", 0.8333, 0.0, 0.172], ["Si", 0.6667, 0.1667, 0.172], ["Si", 0.8333, 0.5, 0.172], ["Si", 0.0, 0.8333, 0.172], ["Si", 0.0, 0.3333, 0.172], ["C", 1.0, 0.5, 0.1862], ["C", 0.1667, 0.8333, 0.1862], ["C", 0.0, 0.0, 0.1862], ["C", 0.1667, 0.3333, 0.1862], ["C", 0.3333, 0.6667, 0.1862], ["C", 0.3333, 0.1667, 0.1862], ["C", 0.5, 0.5, 0.1862], ["C", 0.6667, 0.8333, 0.1862], ["C", 0.5, 1.0, 0.1862], ["C", 0.6667, 0.3333, 0.1862], ["C", 0.8333, 0.6667, 0.1862], ["C", 0.8333, 0.1667, 0.1862], ["Si", 1.0, 0.5, 0.2293], ["Si", 0.1667, 0.8333, 0.2293], ["Si", 0.0, 0.0, 0.2293], ["Si", 0.1667, 0.3333, 0.2293], ["Si", 0.3333, 0.6667, 0.2293], ["Si", 0.3333, 0.1667, 0.2293], ["Si", 0.5, 0.5, 0.2293], ["Si", 0.6667, 0.8333, 0.2293], ["Si", 0.5, 1.0, 0.2293], ["Si", 0.6667, 0.3333, 0.2293], ["Si", 0.8333, 0.6667, 0.2293], ["Si", 0.8333, 0.1667, 0.2293], ["C", 0.1667, 0.6667, 0.2436], ["C", 0.3333, 0.0, 0.2436], ["C", 0.1667, 0.1667, 0.2436], ["C", 0.3333, 0.5, 0.2436], ["C", 0.5, 0.8333, 0.2436], ["C", 0.5, 0.3333, 0.2436], ["C", 0.6667, 0.6667, 0.2436], ["C", 0.8333, 0.0, 0.2436], ["C", 0.6667, 0.1667, 0.2436], ["C", 0.8333, 0.5, 0.2436], ["C", 0.0, 0.8333, 0.2436], ["C", 0.0, 0.3333, 0.2436], ["H", 0.1667, 0.6667, 0.268], ["H", 0.3333, 0.0, 0.268], ["H", 0.1667, 0.1667, 0.268], ["H", 0.3333, 0.5, 0.268], ["H", 0.5, 0.8333, 0.268], ["H", 0.5, 0.3333, 0.268], ["H", 0.6667, 0.6667, 0.268], ["H", 0.8333, 0.0, 0.268], ["H", 0.6667, 0.1667, 0.268], ["H", 0.8333, 0.5, 0.268], ["H", 0.0, 0.8333, 0.268], ["H", 0.0, 0.3333, 0.268], ["Hf", 0.1494, 0.0003, 0.6915], ["O", 0.0052, 0.3511, 0.7219], ["O", 0.6759, 0.3407, 0.6628], ["O", 0.1825, 0.8506, 0.6629], ["O", 0.7864, 0.9952, 0.8982], ["N", 0.1799, 0.6671, 0.901], ["O", 0.5127, 0.502, 0.6623], ["Hf", 0.8772, 0.621, 0.8073], ["O", 0.3673, 0.7301, 0.7724], ["O", 0.0189, 0.036, 0.7731], ["O", 0.3611, 0.5082, 0.7212], ["O", 0.8216, 0.5041, 0.9093], ["Y", 0.5667, 0.3881, 0.7633], ["O", 0.8386, 0.5129, 0.7148], ["Hf", 0.5527, 0.1612, 0.8126], ["O", 0.9959, 0.3031, 0.8395], ["Hf", 0.6923, 0.0704, 0.758], ["O", 0.9978, 0.498, 0.6602], ["O", 0.8095, 0.1607, 0.9617], ["O", 0.1411, 0.0913, 0.8296], ["Hf", 0.3721, 0.6765, 0.8756], ["O", 0.1581, 0.8337, 0.9618], ["O", 0.6594, 0.6688, 0.8998], ["Hf", 0.3375, 0.3224, 0.8818], ["O", 0.9816, 0.5289, 0.781], ["O", 0.6806, 0.7003, 0.7191], ["Hf", 0.9903, 0.6438, 0.8844], ["N", 0.3582, 0.9684, 0.821], ["O", 0.1787, 0.1842, 0.7166], ["Hf", 0.2156, 0.01, 0.7996], ["O", 0.4912, 0.995, 0.961], ["Hf", 0.6955, 0.5604, 0.6919], ["O", 0.6672, 0.4513, 0.8097], ["Hf", 0.3271, 0.3607, 0.6903], ["O", 0.6791, 0.1612, 0.7128], ["O", 0.5171, 0.8609, 0.716], ["Hf", 0.3269, 0.8121, 0.6926], ["O", 0.3374, 0.0035, 0.711], ["Hf", 0.6617, 0.9762, 0.9337], ["O", 0.9643, 0.8162, 0.8881], ["Hf", 0.4893, 0.6854, 0.7455], ["O", 0.156, 0.173, 0.8968], ["O", 0.9697, 0.5686, 0.8418], ["O", 0.8426, 0.0237, 0.8429], ["Hf", 0.8255, 0.1794, 0.8705], ["O", 0.3915, 0.1956, 0.7861], ["O", 0.0649, 0.8035, 0.7847], ["Y", 0.102, 0.9906, 0.9256], ["O", 0.66, 0.8395, 0.9633], ["O", 0.9522, 0.3299, 0.9025], ["Hf", 0.0522, 0.23, 0.7464], ["O", 0.4988, 0.3374, 0.9072], ["O", 0.8074, 0.6506, 0.7648], ["Hf", 0.5043, 0.1743, 0.6909], ["O", 0.0072, 0.8432, 0.7221], ["O", 0.8796, 0.1735, 0.7768], ["O", 0.1639, 0.3223, 0.9638], ["O", 0.8178, 0.6617, 0.962], ["Hf", 0.4805, 0.1721, 0.9331], ["Hf", 0.5613, 0.5758, 0.8226], ["Hf", 0.6601, 0.5415, 0.933], ["O", 0.6844, 0.2087, 0.8483], ["O", 0.7882, 0.7157, 0.833], ["O", 0.8301, 0.6678, 0.6597], ["O", 0.509, 0.006, 0.6627], ["O", 0.1745, 0.691, 0.721], ["O", 0.3264, 0.1551, 0.9622], ["Hf", 0.006, 0.6615, 0.7435], ["O", 0.643, 0.2276, 0.7698], ["Hf", 0.8759, 0.3527, 0.6904], ["Hf", 0.0, 0.1412, 0.8135], ["N", 0.5538, 0.7494, 0.8459], ["O", 0.1868, 0.3501, 0.6605], ["Hf", 0.0935, 0.4809, 0.8129], ["N", 0.262, 0.6342, 0.8352], ["O", 0.5043, 0.509, 0.9621], ["O", 0.6605, 0.1595, 0.9123], ["O", 0.8497, 0.0317, 0.7241], ["Hf", 0.7643, 0.8267, 0.8696], ["Hf", 0.8514, 0.8548, 0.7497], ["O", 0.4109, 0.3993, 0.8411], ["O", 0.9862, 0.9975, 0.9629], ["Hf", 0.2992, 0.8161, 0.933], ["Y", 0.1601, 0.4547, 0.9306], ["O", 0.6046, 0.0099, 0.7998], ["O", 0.5235, 0.3572, 0.7122], ["N", 0.3382, 0.176, 0.665], ["O", 0.6739, 0.8422, 0.6598], ["O", 0.6775, 0.8583, 0.7662], ["O", 0.5063, 0.5557, 0.7794], ["O", 0.3245, 0.4912, 0.8954], ["O", 0.3365, 0.686, 0.6609], ["Hf", 0.4234, 0.8183, 0.8125], ["Hf", 0.7107, 0.9984, 0.6883], ["O", 0.3153, 0.9968, 0.9126], ["O", 0.3097, 0.6631, 0.9614], ["O", 0.4795, 0.8401, 0.9086], ["O", 0.9932, 0.4776, 0.9621], ["O", 0.014, 0.9994, 0.661], ["Hf", 0.8209, 0.3412, 0.9357], ["N", 0.8368, 0.1763, 0.6629], ["O", 0.1405, 0.3436, 0.7865], ["N", 0.6509, 0.3362, 0.9597]]}, "structure_after_r2scan": {"lattice_angstrom": [[9.228, 5.328, 0.0], [-9.228, 5.328, 0.0], [0.0, 0.0, 43.928]], "sites_fractional": [["Si", 0.0028, 0.4982, 0.6239], ["Si", 0.17, 0.8328, 0.6245], ["Si", 0.0031, 0.9991, 0.6238], ["Si", 0.1709, 0.3342, 0.624], ["Si", 0.336, 0.6665, 0.6237], ["Si", 0.335, 0.1663, 0.6252], ["Si", 0.5038, 0.5, 0.6233], ["Si", 0.6707, 0.8322, 0.6229], ["Si", 0.5034, 0.9982, 0.6236], ["Si", 0.6713, 0.3332, 0.6238], ["Si", 0.8375, 0.6676, 0.623], ["Si", 0.8384, 0.1655, 0.6246], ["C", 0.1685, 0.6662, 0.6101], ["C", 0.3365, 0.9999, 0.6103], ["C", 0.1696, 0.1668, 0.6099], ["C", 0.3376, 0.5008, 0.6098], ["C", 0.5031, 0.833, 0.6095], ["C", 0.5031, 0.3323, 0.6102], ["C", 0.6693, 0.6656, 0.6092], ["C", 0.837, 0.9994, 0.6094], ["C", 0.6697, 0.1662, 0.6102], ["C", 0.8362, 0.4993, 0.6097], ["C", 0.0042, 0.833, 0.6096], ["C", 0.0038, 0.3328, 0.6097], ["Si", 0.1666, 0.6667, 0.5668], ["Si", 0.3337, 0.0001, 0.5669], ["Si", 0.167, 0.1666, 0.5668], ["Si", 0.334, 0.5002, 0.5666], ["Si", 0.5004, 0.8334, 0.5665], ["Si", 0.5003, 0.3327, 0.5668], ["Si", 0.6667, 0.6663, 0.5663], ["Si", 0.8343, 0.0002, 0.5666], ["Si", 0.667, 0.1665, 0.5668], ["Si", 0.8336, 0.4995, 0.5666], ["Si", 0.0009, 0.8332, 0.5666], ["Si", 0.0006, 0.3329, 0.5668], ["C", 0.1667, 0.5, 0.5523], ["C", 0.3333, 0.8333, 0.5523], ["C", 0.1667, 1.0, 0.5523], ["C", 0.3333, 0.3333, 0.5523], ["C", 0.5, 0.6667, 0.5523], ["C", 0.5, 0.1667, 0.5523], ["C", 0.6667, 0.5, 0.5523], ["C", 0.8333, 0.8333, 0.5523], ["C", 0.6667, 1.0, 0.5523], ["C", 0.8333, 0.3333, 0.5523], ["C", 0.0, 0.6667, 0.5523], ["C", 0.0, 0.1667, 0.5523], ["Si", 0.1667, 0.5, 0.5092], ["Si", 0.3333, 0.8333, 0.5092], ["Si", 0.1667, 1.0, 0.5092], ["Si", 0.3333, 0.3333, 0.5092], ["Si", 0.5, 0.6667, 0.5092], ["Si", 0.5, 0.1667, 0.5092], ["Si", 0.6667, 0.5, 0.5092], ["Si", 0.8333, 0.8333, 0.5092], ["Si", 0.6667, 1.0, 0.5092], ["Si", 0.8333, 0.3333, 0.5092], ["Si", 0.0, 0.6667, 0.5092], ["Si", 0.0, 0.1667, 0.5092], ["C", 0.1667, 0.6667, 0.4948], ["C", 0.3333, 0.0, 0.4948], ["C", 0.1667, 0.1667, 0.4948], ["C", 0.3333, 0.5, 0.4948], ["C", 0.5, 0.8333, 0.4948], ["C", 0.5, 0.3333, 0.4948], ["C", 0.6667, 0.6667, 0.4948], ["C", 0.8333, 0.0, 0.4948], ["C", 0.6667, 0.1667, 0.4948], ["C", 0.8333, 0.5, 0.4948], ["C", 0.0, 0.8333, 0.4948], ["C", 0.0, 0.3333, 0.4948], ["Si", 0.1667, 0.6667, 0.4519], ["Si", 0.3333, 0.0, 0.4519], ["Si", 0.1667, 0.1667, 0.4519], ["Si", 0.3333, 0.5, 0.4519], ["Si", 0.5, 0.8333, 0.4519], ["Si", 0.5, 0.3333, 0.4519], ["Si", 0.6667, 0.6667, 0.4519], ["Si", 0.8333, 0.0, 0.4519], ["Si", 0.6667, 0.1667, 0.4519], ["Si", 0.8333, 0.5, 0.4519], ["Si", 0.0, 0.8333, 0.4519], ["Si", 0.0, 0.3333, 0.4519], ["C", 1.0, 0.5, 0.4377], ["C", 0.1667, 0.8333, 0.4377], ["C", 0.0, 0.0, 0.4377], ["C", 0.1667, 0.3333, 0.4377], ["C", 0.3333, 0.6667, 0.4377], ["C", 0.3333, 0.1667, 0.4377], ["C", 0.5, 0.5, 0.4377], ["C", 0.6667, 0.8333, 0.4377], ["C", 0.5, 1.0, 0.4377], ["C", 0.6667, 0.3333, 0.4377], ["C", 0.8333, 0.6667, 0.4377], ["C", 0.8333, 0.1667, 0.4377], ["Si", 1.0, 0.5, 0.3946], ["Si", 0.1667, 0.8333, 0.3946], ["Si", 0.0, 0.0, 0.3946], ["Si", 0.1667, 0.3333, 0.3946], ["Si", 0.3333, 0.6667, 0.3946], ["Si", 0.3333, 0.1667, 0.3946], ["Si", 0.5, 0.5, 0.3946], ["Si", 0.6667, 0.8333, 0.3946], ["Si", 0.5, 1.0, 0.3946], ["Si", 0.6667, 0.3333, 0.3946], ["Si", 0.8333, 0.6667, 0.3946], ["Si", 0.8333, 0.1667, 0.3946], ["C", 0.1667, 0.6667, 0.3802], ["C", 0.3333, 0.0, 0.3802], ["C", 0.1667, 0.1667, 0.3802], ["C", 0.3333, 0.5, 0.3802], ["C", 0.5, 0.8333, 0.3802], ["C", 0.5, 0.3333, 0.3802], ["C", 0.6667, 0.6667, 0.3802], ["C", 0.8333, 0.0, 0.3802], ["C", 0.6667, 0.1667, 0.3802], ["C", 0.8333, 0.5, 0.3802], ["C", 0.0, 0.8333, 0.3802], ["C", 0.0, 0.3333, 0.3802], ["H", 0.1667, 0.6667, 0.3559], ["H", 0.3333, 0.0, 0.3559], ["H", 0.1667, 0.1667, 0.3559], ["H", 0.3333, 0.5, 0.3559], ["H", 0.5, 0.8333, 0.3559], ["H", 0.5, 0.3333, 0.3559], ["H", 0.6667, 0.6667, 0.3559], ["H", 0.8333, 0.0, 0.3559], ["H", 0.6667, 0.1667, 0.3559], ["H", 0.8333, 0.5, 0.3559], ["H", 0.0, 0.8333, 0.3559], ["H", 0.0, 0.3333, 0.3559], ["Si", 0.9973, 0.4962, 0.0003], ["Si", 0.1603, 0.8318, 0.9997], ["Si", 0.9942, 0.9987, 0.9998], ["Si", 0.1636, 0.3284, 0.0006], ["Si", 0.3274, 0.6638, 0.9995], ["Si", 0.3282, 0.1649, 0.9998], ["Si", 0.4962, 0.5007, 0.9992], ["Si", 0.6637, 0.8325, 0.0005], ["Si", 0.496, 0.9986, 0.0003], ["Si", 0.6607, 0.3351, 0.999], ["Si", 0.8291, 0.6665, 0.9993], ["Si", 0.829, 0.165, 0.0003], ["C", 0.1623, 0.6653, 0.0138], ["C", 0.3298, 0.9981, 0.0138], ["C", 0.1633, 0.163, 0.0147], ["C", 0.3302, 0.4996, 0.0138], ["C", 0.4952, 0.8314, 0.0137], ["C", 0.4948, 0.3331, 0.0138], ["C", 0.6635, 0.6661, 0.0142], ["C", 0.8291, 0.9998, 0.0146], ["C", 0.6622, 0.167, 0.0136], ["C", 0.8308, 0.4994, 0.0134], ["C", 0.9954, 0.8316, 0.0139], ["C", 0.9964, 0.3302, 0.0145], ["Si", 0.1656, 0.6662, 0.057], ["Si", 0.3327, 0.9996, 0.0571], ["Si", 0.1662, 0.1658, 0.0573], ["Si", 0.3332, 0.5002, 0.057], ["Si", 0.4989, 0.8327, 0.0571], ["Si", 0.499, 0.3333, 0.0569], ["Si", 0.6662, 0.6665, 0.0571], ["Si", 0.8328, 0.0002, 0.0573], ["Si", 0.6657, 0.1668, 0.057], ["Si", 0.8328, 0.4999, 0.0568], ["Si", 0.9991, 0.8328, 0.057], ["Si", 0.9991, 0.3324, 0.0573], ["C", 0.1667, 0.5, 0.0715], ["C", 0.3333, 0.8333, 0.0715], ["C", 0.1667, 1.0, 0.0715], ["C", 0.3333, 0.3333, 0.0715], ["C", 0.5, 0.6667, 0.0715], ["C", 0.5, 0.1667, 0.0715], ["C", 0.6667, 0.5, 0.0715], ["C", 0.8333, 0.8333, 0.0715], ["C", 0.6667, 1.0, 0.0715], ["C", 0.8333, 0.3333, 0.0715], ["C", 0.0, 0.6667, 0.0715], ["C", 0.0, 0.1667, 0.0715], ["Si", 0.1667, 0.5, 0.1146], ["Si", 0.3333, 0.8333, 0.1146], ["Si", 0.1667, 1.0, 0.1146], ["Si", 0.3333, 0.3333, 0.1146], ["Si", 0.5, 0.6667, 0.1146], ["Si", 0.5, 0.1667, 0.1146], ["Si", 0.6667, 0.5, 0.1146], ["Si", 0.8333, 0.8333, 0.1146], ["Si", 0.6667, 1.0, 0.1146], ["Si", 0.8333, 0.3333, 0.1146], ["Si", 0.0, 0.6667, 0.1146], ["Si", 0.0, 0.1667, 0.1146], ["C", 0.1667, 0.6667, 0.129], ["C", 0.3333, 0.0, 0.129], ["C", 0.1667, 0.1667, 0.129], ["C", 0.3333, 0.5, 0.129], ["C", 0.5, 0.8333, 0.129], ["C", 0.5, 0.3333, 0.129], ["C", 0.6667, 0.6667, 0.129], ["C", 0.8333, 0.0, 0.129], ["C", 0.6667, 0.1667, 0.129], ["C", 0.8333, 0.5, 0.129], ["C", 0.0, 0.8333, 0.129], ["C", 0.0, 0.3333, 0.129], ["Si", 0.1667, 0.6667, 0.172], ["Si", 0.3333, 0.0, 0.172], ["Si", 0.1667, 0.1667, 0.172], ["Si", 0.3333, 0.5, 0.172], ["Si", 0.5, 0.8333, 0.172], ["Si", 0.5, 0.3333, 0.172], ["Si", 0.6667, 0.6667, 0.172], ["Si", 0.8333, 0.0, 0.172], ["Si", 0.6667, 0.1667, 0.172], ["Si", 0.8333, 0.5, 0.172], ["Si", 0.0, 0.8333, 0.172], ["Si", 0.0, 0.3333, 0.172], ["C", 1.0, 0.5, 0.1862], ["C", 0.1667, 0.8333, 0.1862], ["C", 0.0, 0.0, 0.1862], ["C", 0.1667, 0.3333, 0.1862], ["C", 0.3333, 0.6667, 0.1862], ["C", 0.3333, 0.1667, 0.1862], ["C", 0.5, 0.5, 0.1862], ["C", 0.6667, 0.8333, 0.1862], ["C", 0.5, 1.0, 0.1862], ["C", 0.6667, 0.3333, 0.1862], ["C", 0.8333, 0.6667, 0.1862], ["C", 0.8333, 0.1667, 0.1862], ["Si", 1.0, 0.5, 0.2293], ["Si", 0.1667, 0.8333, 0.2293], ["Si", 0.0, 0.0, 0.2293], ["Si", 0.1667, 0.3333, 0.2293], ["Si", 0.3333, 0.6667, 0.2293], ["Si", 0.3333, 0.1667, 0.2293], ["Si", 0.5, 0.5, 0.2293], ["Si", 0.6667, 0.8333, 0.2293], ["Si", 0.5, 1.0, 0.2293], ["Si", 0.6667, 0.3333, 0.2293], ["Si", 0.8333, 0.6667, 0.2293], ["Si", 0.8333, 0.1667, 0.2293], ["C", 0.1667, 0.6667, 0.2436], ["C", 0.3333, 0.0, 0.2436], ["C", 0.1667, 0.1667, 0.2436], ["C", 0.3333, 0.5, 0.2436], ["C", 0.5, 0.8333, 0.2436], ["C", 0.5, 0.3333, 0.2436], ["C", 0.6667, 0.6667, 0.2436], ["C", 0.8333, 0.0, 0.2436], ["C", 0.6667, 0.1667, 0.2436], ["C", 0.8333, 0.5, 0.2436], ["C", 0.0, 0.8333, 0.2436], ["C", 0.0, 0.3333, 0.2436], ["H", 0.1667, 0.6667, 0.268], ["H", 0.3333, 0.0, 0.268], ["H", 0.1667, 0.1667, 0.268], ["H", 0.3333, 0.5, 0.268], ["H", 0.5, 0.8333, 0.268], ["H", 0.5, 0.3333, 0.268], ["H", 0.6667, 0.6667, 0.268], ["H", 0.8333, 0.0, 0.268], ["H", 0.6667, 0.1667, 0.268], ["H", 0.8333, 0.5, 0.268], ["H", 0.0, 0.8333, 0.268], ["H", 0.0, 0.3333, 0.268], ["Hf", 0.1505, 0.9941, 0.6905], ["O", 0.9828, 0.3216, 0.7265], ["O", 0.6754, 0.3345, 0.6629], ["O", 0.1806, 0.8421, 0.6626], ["O", 0.797, 0.0056, 0.8983], ["N", 0.1815, 0.6633, 0.9027], ["O", 0.5085, 0.4921, 0.6616], ["Hf", 0.9099, 0.649, 0.8083], ["O", 0.3954, 0.7355, 0.7758], ["O", 0.0976, 0.0942, 0.7748], ["O", 0.3157, 0.4546, 0.7288], ["O", 0.8262, 0.5092, 0.9094], ["Y", 0.6157, 0.4249, 0.7599], ["O", 0.8323, 0.4937, 0.7158], ["Hf", 0.5963, 0.1897, 0.8097], ["O", 0.0335, 0.3331, 0.8421], ["Hf", 0.7535, 0.116, 0.7574], ["O", 0.9949, 0.4864, 0.6611], ["O", 0.813, 0.1645, 0.9621], ["O", 0.2129, 0.1527, 0.8348], ["Hf", 0.4101, 0.6839, 0.8764], ["O", 0.1624, 0.8359, 0.962], ["O", 0.6677, 0.6818, 0.9001], ["Hf", 0.3338, 0.31, 0.878], ["O", 0.0282, 0.5736, 0.7815], ["O", 0.6353, 0.6217, 0.7207], ["Hf", 0.0, 0.6497, 0.8859], ["N", 0.3992, 0.9985, 0.8204], ["O", 0.1802, 0.1739, 0.7152], ["Hf", 0.2602, 0.0511, 0.802], ["O", 0.496, 0.9975, 0.9612], ["Hf", 0.6896, 0.5325, 0.689], ["O", 0.6983, 0.4714, 0.8093], ["Hf", 0.3309, 0.3512, 0.6906], ["O", 0.6799, 0.1475, 0.7121], ["O", 0.5168, 0.8346, 0.714], ["Hf", 0.3302, 0.8012, 0.6922], ["O", 0.3364, 0.9902, 0.7108], ["Hf", 0.6688, 0.9833, 0.934], ["O", 0.9792, 0.8266, 0.8899], ["Hf", 0.5145, 0.6879, 0.7481], ["O", 0.157, 0.1873, 0.8997], ["O", 0.9945, 0.5859, 0.8424], ["O", 0.8945, 0.048, 0.8441], ["Hf", 0.8541, 0.1913, 0.8704], ["O", 0.4393, 0.2232, 0.7851], ["O", 0.065, 0.8506, 0.7912], ["Y", 0.1149, 0.0031, 0.9276], ["O", 0.6627, 0.8438, 0.9633], ["O", 0.9611, 0.3359, 0.9035], ["Hf", 0.1264, 0.2865, 0.7486], ["O", 0.4945, 0.3335, 0.9055], ["O", 0.836, 0.6658, 0.7646], ["Hf", 0.5022, 0.1579, 0.6911], ["O", 0.0202, 0.8449, 0.7241], ["O", 0.9289, 0.1814, 0.7798], ["O", 0.1647, 0.322, 0.9643], ["O", 0.8156, 0.6602, 0.962], ["Hf", 0.4848, 0.1754, 0.9324], ["Hf", 0.5925, 0.5927, 0.822], ["Hf", 0.6608, 0.5431, 0.9327], ["O", 0.7181, 0.2213, 0.8466], ["O", 0.8138, 0.7288, 0.8354], ["O", 0.832, 0.6648, 0.6601], ["O", 0.5049, 0.9956, 0.6623], ["O", 0.1734, 0.6741, 0.7192], ["O", 0.329, 0.1554, 0.9621], ["Hf", 0.0023, 0.6484, 0.7403], ["O", 0.7092, 0.2724, 0.7689], ["Hf", 0.8775, 0.3354, 0.6906], ["Hf", 0.0533, 0.1845, 0.8164], ["N", 0.5863, 0.7729, 0.8455], ["O", 0.1895, 0.3434, 0.6612], ["Hf", 0.1289, 0.519, 0.8161], ["N", 0.2954, 0.6707, 0.8384], ["O", 0.5053, 0.509, 0.9619], ["O", 0.6641, 0.1642, 0.913], ["O", 0.8519, 0.0104, 0.7253], ["Hf", 0.7916, 0.8418, 0.8712], ["Hf", 0.9142, 0.8936, 0.7575], ["O", 0.439, 0.4351, 0.8424], ["O", 0.9863, 0.9961, 0.9634], ["Hf", 0.3029, 0.8161, 0.9332], ["Y", 0.1717, 0.4534, 0.9298], ["O", 0.6354, 0.0298, 0.7942], ["O", 0.5173, 0.3357, 0.7117], ["N", 0.3375, 0.1677, 0.665], ["O", 0.6758, 0.833, 0.66], ["O", 0.7075, 0.8405, 0.7673], ["O", 0.5214, 0.552, 0.7799], ["O", 0.3337, 0.4868, 0.894], ["O", 0.3355, 0.6742, 0.6606], ["Hf", 0.4604, 0.8415, 0.814], ["Hf", 0.7176, 0.9821, 0.6902], ["O", 0.3199, 0.9984, 0.9127], ["O", 0.314, 0.664, 0.9617], ["O", 0.4866, 0.841, 0.9094], ["O", 0.9962, 0.4784, 0.9625], ["O", 0.0119, 0.9926, 0.661], ["Hf", 0.8267, 0.3466, 0.9358], ["N", 0.836, 0.1627, 0.6635], ["O", 0.1811, 0.3872, 0.7906], ["N", 0.6538, 0.3399, 0.9594]]}, "definitions": "The barrier for holes is the channel's valence edge less the insulator's, and that for electrons is the insulator's conduction edge less the channel's. By our own rule, the glass's valence edge passes over one filled level for every 20 anions, which in oxides usually puts it 0.2 to 0.7 eV under the highest, and with nitrogen can put it further. Its conduction edge passes over up to as many empty levels that are spread over fewer than ten atoms.", "run_times": ["r²SCAN and HSE06 on the channel's crystal (8 atoms): 8 s on 16 vCPUs (Intel Xeon).", "melt, quench and vibrations of the glass with PET-MAD, 6 runs (100 atoms): 1,628 to 2,664 s each on 4 vCPUs (AMD EPYC).", "r²SCAN relaxation of the glass in the DFT code, 6 runs (100 atoms): 300 to 1,150 s each on 16 vCPUs (Intel Xeon).", "levels of the glass in the DFT code, once with HSE06 and twice with dielectric-dependent PBE0, 6 runs (100 atoms): 595 to 1,118 s each on 16 vCPUs (Intel Xeon).", "melt and quench of the insulator on the channel with PET-MAD, 10 runs (271 atoms): 1,139 to 1,731 s each on 16 vCPUs (AMD EPYC).", "r²SCAN relaxation of the stack in the DFT code, 10 runs (367 atoms): 329 to 711 s each on 16 vCPUs (Intel Xeon)."]}